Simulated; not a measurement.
{"formula": "CsRbTiSe2S", "space_group": "C2/m", "property": "orbital make-up of the electronic states", "method": {"name": "r²SCAN+rVV10, with Löwdin's projections of the states", "program": "our DFT code", "known_error": "In our tests on 61 crystals, our DFT code and VASP agreed within 0.05 eV on a centre and 1 point on a share nine times in ten, but another choice of orbitals often changes a share by 10 to 60% of itself, and typically moves a centre by 0.1 eV, or by 0.3 for an early metal's d and 0.7 for a metal's p."}, "notes": ["Our DFT code projects the states on free atoms' orbitals, made orthogonal by Löwdin's method, and our own script averages over energy, so counts and shares are approximate.", "A shell's centre is the mean energy of the middle 80% of its filled states, over all its element's atoms, and its marks are the means around their 10% and 90% points. Its count includes its share of the bonds, so a formally empty shell has one too.", "Energies are from the valence-band top, and states are counted down to −17 eV. A shell may have gaps between its marks, so its centre is a mean and needn't be a level. Weight in a distant band can pull a mark far out, and the centre too.", "The shares of the highest filled and the lowest empty state are means over any states that are degenerate with them. Those within 0.3 eV can differ, since a flatter band nearby can outweigh that state.", "The rest of the states lies in shells that aren't named, such as most elements' outer s, or in no orbital, as between the atoms. Most metals' empty p shells aren't projected on, so their neighbours' counts and shares take in part of that weight.", "The empty d shell of Cs isn't projected on, so the other atoms' shares take in part of that weight.", "These states are calculated without spin–orbit coupling, which would split Cs 5p, Rb 4p and Se 4p.", "The remaining notes are on the crystal's structure and ground state.", "The gap in r²SCAN+rVV10 is typically 20 to 30% too narrow, by our tests."], "structure": {"cell": {"a": 13.84, "b": 7.2, "c": 10.095, "beta": 124.66}, "sites": [["Cs", "4i", 0.1979, 0, 0.8274], ["Rb", "4i", 0.4216, 0, 0.6366], ["Ti", "4i", 0.1213, 0, 0.1851], ["Se", "4g", 0, 0.2531, 0], ["Se", "4i", 0.1203, 0, 0.4148], ["S", "4i", 0.2996, 0, 0.24]], "relaxed_in": "r²SCAN+rVV10", "starting_structure": "a calculated one from the Open Quantum Materials Database"}, "values": {"filled_shells": {"Cs 5p": {"electrons_per_atom": 6.0, "centre_eV": -7.54, "lower_mark_eV": -7.7, "upper_mark_eV": -7.4}, "Rb 4p": {"electrons_per_atom": 6.0, "centre_eV": -9.98, "lower_mark_eV": -10.2, "upper_mark_eV": -9.8}, "Ti 3d": {"electrons_per_atom": 2.7, "centre_eV": null, "lower_mark_eV": null, "upper_mark_eV": -0.9}, "Se 4p": {"electrons_per_atom": 4.8, "centre_eV": -1.34, "lower_mark_eV": -2.6, "upper_mark_eV": -0.2}, "S 3p": {"electrons_per_atom": 4.9, "centre_eV": -1.33, "lower_mark_eV": -2.0, "upper_mark_eV": -0.4}}, "shares_within_0.3_eV_of_the_valence_band_top_percent": {"Se 4p": 75, "S 3p": 21, "Ti 3d": 2, "the rest": 3}, "shares_within_0.3_eV_of_the_conduction_band_bottom_percent": {"Ti 3d": 84, "Se 4p": 5, "S 3p": 2, "the rest": 10}, "shares_of_the_highest_filled_state_percent": {"Se 4p": 80, "S 3p": 17, "Ti 3d": 1, "the rest": 2}, "shares_of_the_lowest_empty_state_percent": {"Ti 3d": 85, "Se 4p": 4, "S 3p": 2, "the rest": 9}}, "ground_state": {"method": "r²SCAN+rVV10", "program": "our DFT code", "energy_above_hull_meV_per_atom": 32, "magnetic_order": "none"}, "notes_on_the_results": {"notes": ["Part of Ti 3d lies far down, among the s bands, which pull its lower mark down to −5.2 eV, and can pull its centre too, which comes out at −1.61 eV, so neither is given as a value.", "The highest energy at which Cs 5p holds most of the states is −7.41 eV, and the next band begins 4.15 eV above that. The highest energy at which Rb 4p holds most of the states is −9.81 eV, and the next band begins 2.10 eV above that."]}, "run_times": {"this_property": ["Our DFT code, r²SCAN+rVV10 single point with density of states (12 atoms, 4×4×4 k-mesh, 9×9×9 k-mesh for the density of states): 84 s on 16 vCPUs (Intel Xeon)."]}}